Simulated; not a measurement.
{"formula": "La3PTe2", "space_group": "C2/m", "property": "relaxed structure and formation energy", "method": {"name": "r²SCAN+rVV10", "program": "dft"}, "notes": ["A learned potential took the relaxation's first steps, and DFT finished it. No distortion of lower symmetry was looked for, except any that an order of spins or orbitals brings, so the crystal may be unstable against one.", "The values with spin–orbit coupling rest on a further run, with no atom moved. All the others leave it out.", "The hull is built from a list of measured and predicted phases of these elements, in the same method. Most of those were relaxed by a learned potential and then loosely by DFT, which in a few left the potential's cell as it was.", "The states at the Fermi level are averaged over about 0.1 eV.", "A label such as La1 counts that element's sites, in the structure's order.", "The formation energy is relative to double hcp La, black P (measured enthalpies usually start from red P or else from white P, which lies higher) and trigonal Te.", "Our list of phases has no other structure of this formula, so none was compared."], "values": {"formation_energy_eV_per_atom": -1.892, "energy_above_hull_meV_per_atom": 0, "cohesive_energy_eV_per_atom": 5.43, "band_gap_eV": 0.0, "states_at_fermi_level_per_eV_per_atom": 0.47, "unenhanced_sommerfeld_coefficient_mJ_per_K2_per_mol_of_atoms": 1.12, "density_g_per_cm3": 6.16, "volume_Å3_per_atom": 31.59, "magnetic_order": "none", "formation_energy_with_spin_orbit_eV_per_atom": -1.888, "band_gap_with_spin_orbit_eV": 0.0, "states_at_fermi_level_with_spin_orbit_per_eV_per_atom": 0.47, "dimensions_of_bonding": 3, "is_polar": false, "nearest_neighbours_Å": {"La–P": 2.99, "La–Te": 3.17}, "neighbours": {"La1": "2 P at 2.99 Å, 4 Te (1 at 3.17, 1 at 3.18 and 2 at 3.30 Å) and 1 La at 3.97 Å [LaP₂Te₄ octahedron, angles 80 to 97°]", "La2": "2 P at 2.99 Å, 4 Te at 3.19 to 3.35 Å and 1 La at 4.02 Å [LaP₂Te₄ octahedron, angles 82 to 95°]", "P": "6 La at 2.99 Å", "Te1": "6 La (2 at 3.17 and 4 at 3.19 Å)", "Te2": "6 La (2 at 3.18 and 4 at 3.34 Å)", "Te3": "6 La (2 at 3.21, 2 at 3.30 and 2 at 3.35 Å)"}, "lowest_mixture_of_other_formulas": [{"formula": "La2PTe", "space_group": "R-3m", "share_of_atoms": 0.5, "formation_energy_eV_per_atom": -1.913, "structure_is_from": "Alexandria"}, {"formula": "La6PTe5", "space_group": "C2/m", "share_of_atoms": 0.5, "formation_energy_eV_per_atom": -1.871, "structure_is_from": "Alexandria"}], "energy_above_that_mixture_meV_per_atom": 0}, "structure": {"cell": {"a": 7.69, "b": 13.31, "c": 7.839, "beta": 109.09}, "sites": [["La", "4i", 0.2801, 0, 0.7794], ["La", "8j", 0.2479, 0.3233, 0.7751], ["P", "4g", 0, 0.3323, 0], ["Te", "2a", 0, 0, 0], ["Te", "2d", 0, 0.5, 0.5], ["Te", "4h", 0, 0.1597, 0.5]], "relaxed_in": "r²SCAN+rVV10", "before_relaxation": {"source": "a calculated one from the Alexandria database", "space_group": "C2/m", "cell": {"a": 7.705, "b": 13.323, "c": 7.871, "beta": 109.03}, "sites": [["La", "4i", 0.2811, 0, 0.7803], ["La", "8j", 0.2477, 0.3231, 0.7759], ["P", "4g", 0, 0.3321, 0], ["Te", "2a", 0, 0, 0], ["Te", "2d", 0, 0.5, 0.5], ["Te", "4h", 0, 0.1596, 0.5]]}}, "notes_on_the_results": {"notes": ["Through its 2 P and 4 Te, each La shares edges with 12 La, and corners with 6 La (La–P/Te–La 172 to 180°).", "The relaxed crystal is itself among the listed phases, one from Alexandria.", "No lower state came from starting with parallel spins."], "on_the_method": {"known_error": "On compounds with a large volume per atom in our tests, it missed measured formation enthalpies by 0.06 eV per atom and volumes by 1.7% on average. Its competing phases and elements may have used any of our builds. Put on one zero, their energies agreed within 0.13 meV per atom in nine of ten, but about one magnetic run in fifty ended in another state."}}, "run_times": {"relaxation_and_ground_state": ["The learned potential PET-MAD, first guess at the structure, which DFT may not use (12 atoms): 12 s on 4 vCPUs (AMD EPYC).", "r²SCAN+rVV10 single point (12 atoms, 3×3×3 k-mesh, spin-polarised): 21 s on 4 vCPUs (AMD EPYC).", "r²SCAN+rVV10 single point, 4 runs (12 atoms): from 9 s (100 k-points, light settings) to 17 s (252 k-points) on 16 vCPUs (AMD EPYC), summing to 51 s.", "r²SCAN+rVV10 relaxation, 2 runs (12 atoms, 4 steps): 14 s (96 k-points) and 26 s (252 k-points) on 16 vCPUs (AMD EPYC).", "r²SCAN+rVV10 single point with band energies (12 atoms, 5×5×5 k-mesh, bands at 189 k-points): 21 s on 16 vCPUs (AMD EPYC).", "r²SCAN+rVV10 single point with density of states (12 atoms, 63 k-points, 504-point k-mesh for the density of states): 17 s on 16 vCPUs (AMD EPYC).", "r²SCAN+rVV10+SOC single point with density of states (12 atoms, 63 k-points, 504-point k-mesh for the density of states): 85 s on 16 vCPUs (AMD EPYC).", "Together these used 59 vCPU-minutes."]}}